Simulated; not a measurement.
{"formula": "Rb2GaPuCl6", "space_group": "P2_1/c", "property": "electric field gradients and quadrupole couplings", "method": {"name": "r²SCAN+U (U = 1 eV on Pu)", "program": "dft", "known_error": "In our tests on 74 crystals, none a known magnet or with a U, 83 quadrupole couplings lay typically 10% from the measured ones, but small ones can be far off, and in four salts with nearly degenerate d orbitals Fe's Mössbauer splittings were mostly 1.6 to 3 times too large."}, "notes": ["The gradients are for atoms at rest. Vzz is the tensor's principal value of largest size. A coupling is the size of eQVzz/h, for the isotope's tabulated quadrupole moment Q (Stone, IAEA, INDC(NDS)-0833, 2021). A site's number counts its element's sites in the structure's order.", "Spin–orbit coupling is left out, which can move the gradients at and beside Pu. In our tests it moved some heavy elements' by next to nothing, and Bi's in Bi₂Se₃ by over half.", "The gradients are those of the magnetic state, whose order, uneven filling of the orbitals or slight distortion can give a site a gradient or an asymmetry that the structure's symmetry forbids. Where it makes a site's atoms differ, the largest is given. An NQR line leaves out the hyperfine field of that order, which would split it.", "The remaining notes are on the crystal's structure and ground state.", "With spin–orbit coupling a gap in r²SCAN+U is usually too narrow, so it needn't be nearer the real one than the gap without.", "r²SCAN+U can choose the wrong magnetic order, or give one to a crystal that really has none."], "caution": "The crystal's structure or ground state is in some doubt; see the notes after the results.", "values": {"sites": {"Rb": {"Vzz_1e21_V_per_m2": -1.46, "asymmetry": 0.38, "isotope": "87Rb", "quadrupole_coupling_size_MHz": 4.71, "highest_NQR_line_MHz": 2.41}, "Ga": {"Vzz_1e21_V_per_m2": 0.63, "asymmetry": 0.63, "isotope": "69Ga", "quadrupole_coupling_size_MHz": 2.58, "highest_NQR_line_MHz": 1.38}, "Pu": {"Vzz_1e21_V_per_m2": null}, "Cl1": {"Vzz_1e21_V_per_m2": 4.26, "asymmetry": 0.13, "Vzz_axis": "at 13° to its shortest bond (to Pu)", "isotope": "35Cl", "quadrupole_coupling_size_MHz": 8.42, "highest_NQR_line_MHz": 4.22}, "Cl2": {"Vzz_1e21_V_per_m2": 3.5, "asymmetry": 0.2, "Vzz_axis": "towards a neighbouring Pu", "isotope": "35Cl", "quadrupole_coupling_size_MHz": 6.91, "highest_NQR_line_MHz": 3.48}, "Cl3": {"Vzz_1e21_V_per_m2": 4.44, "asymmetry": 0.33, "Vzz_axis": "at 13° to its shortest bond (to Pu)", "isotope": "35Cl", "quadrupole_coupling_size_MHz": 8.78, "highest_NQR_line_MHz": 4.47}}}, "structure": {"cell": {"a": 7.518, "b": 8.045, "c": 13.033, "beta": 123.79}, "sites": [["Rb", "4e", 0.2212, 0.0749, 0.7484], ["Ga", "2a", 0, 0, 0], ["Pu", "2d", 0.5, 0, 0.5], ["Cl", "4e", 0.1572, 0.1841, 0.4523], ["Cl", "4e", 0.2654, 0.7123, 0.4462], ["Cl", "4e", 0.3634, 0.0325, 0.2593]], "relaxed_in": "r²SCAN+U (U = 1 eV on Pu)", "starting_structure": "a calculated one from the Alexandria database"}, "ground_state": {"method": "r²SCAN+U", "program": "dft", "energy_above_hull_meV_per_atom": 77, "magnetic_order": "ferromagnetic", "kind_of_order_is_decided_in_this_method": false}, "notes_on_the_results": {"notes": ["In 10²¹ V/m², Vzz comes out as +6.47 (asymmetry 0.35) at Pu. That isn't given as a value, since the f shell may be partly filled, and this calculation can't be relied on for which of its orbitals are filled.", "By Löwdin's projections, Cl1's p orbital along the axis of Vzz holds 1.76 electrons, and the two across it 1.88 each on average; Cl2's p orbital along the axis of Vzz holds 1.78 electrons, and the two across it 1.88 each on average; Cl3's p orbital along the axis of Vzz holds 1.75 electrons, and the two across it 1.88 each on average. These counts move charge from anions to cations, so they compare only between sites with like neighbours, and to about 0.03 electron. In our tests an imbalance of under 0.2 electron followed the gradient poorly.", "The remaining notes are on the crystal's structure and ground state.", "The ground state's moments on plutonium are the spins alone, without the orbital moments that spin–orbit coupling brings. The real moments on plutonium, and their order, may be quite different, or they may vanish.", "The magnetic order is undecided, since the lowest states are too close to rank with confidence. The spins lie 7.5 Å or more apart and hardly couple, so they would be paramagnetic at all but the lowest temperatures.", "The electrons with a U may settle in several states, and this is the lowest that a search found in this cell."]}, "run_times": {"this_property": ["r²SCAN+U single point with electric field gradients (20 atoms, 75 k-points, spin-polarised): 65 s on 16 vCPUs (Intel Xeon).", "r²SCAN+U single point (20 atoms, 75 k-points, spin-polarised): 2.3 min on 16 vCPUs (Intel Xeon).", "Together these used 55 vCPU-minutes."]}}